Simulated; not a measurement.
{"series": "dissociative adsorption, as the site's atoms change (reaction: H₂O(g) → OH* + H*; crystal: Si; face: (001)-2×1; cover of the other sites: none; site: the two atoms of one dimer)", "what_changes": "the site's atoms", "about": "These values are gathered from the members' own records, and the series may have further members that aren't given here. A pair of members is compared in the methods that have both. The methods disagree on it if two put it in opposite orders, each by more than any stated margin, and it's otherwise too close to tell if one is within that margin. Signs are counted likewise. A percentage is null where the mean size is within the margin. Agreement between methods doesn't show that they're right.", "quantities": [{"quantity": "the barrier from the lowest earlier minimum on the surface to the saddle, in eV", "methods_and_checks": ["Plane-wave PAW DFT on slabs in the DFT code, with no zero-point terms. A learned potential proposed the structures, r²SCAN+rVV10 converged them, and any other method is a single point on those. This sort of step missed our check against measurements. Against 3 measured activation energies of hydrides' and HCl's sticking on Si(001) and Ge(001), with zero-point terms added and the lowest of our mechanisms for each, r²SCAN+rVV10 was off by 0.33 eV on average (98% of their mean size), and too low in each. On the same structures the error was 0.26 eV (77%) in HSE06-D3(BJ), 0.21 eV (62%) in rev-vdW-DF2, 0.19 eV (57%) in RPBE. An apparent activation energy of sticking is only a rough measure of the saddle's energy from the gas. RPBE has no dispersion term, so can put a state that dispersion binds, as it does a large adsorbed molecule, far too high. The methods' agreement is therefore also counted without it."], "members": [{"member": "at the two atoms of one dimer (bare Ge and bare Ge)", "note": "Its own record lists a doubt.", "r²SCAN+rVV10": 1.04, "HSE06-D3(BJ)": 1.21, "rev-vdW-DF2": 1.07, "RPBE": 1.1}, {"member": "at the two atoms of one dimer (bare Si and bare Ge)", "r²SCAN+rVV10": 0.53, "HSE06-D3(BJ)": 0.67, "rev-vdW-DF2": 0.55, "RPBE": 0.61}, {"member": "at the two atoms of one dimer (bare Si and bare Si)", "r²SCAN+rVV10": 0.36, "HSE06-D3(BJ)": 0.46, "rev-vdW-DF2": 0.35, "RPBE": 0.39}], "agreement": {"margin": 0.03, "all methods but RPBE": {"on_each_member's_sign": {"agree": 3, "disagree": 0}, "on_each_pair's_order": {"agree": 3, "disagree": 0}}, "all methods": {"on_each_member's_sign": {"agree": 3, "disagree": 0}, "on_each_pair's_order": {"agree": 3, "disagree": 0}}, "HSE06-D3(BJ) against r²SCAN+rVV10": {"on_each_member's_sign": {"agree": 3, "disagree": 0}, "on_each_pair's_order": {"agree": 3, "disagree": 0}, "mean_difference": 0.137, "mean_absolute_difference_as_percent_of_the_mean_size": 21.2, "mean_absolute_difference_in_changes_between_members_as_percent_of_their_mean_size": 10.3}, "rev-vdW-DF2 against r²SCAN+rVV10": {"on_each_member's_sign": {"agree": 3, "disagree": 0}, "on_each_pair's_order": {"agree": 3, "disagree": 0}, "mean_difference": 0.0133, "mean_absolute_difference_as_percent_of_the_mean_size": 3.1, "mean_absolute_difference_in_changes_between_members_as_percent_of_their_mean_size": 5.9}, "RPBE against r²SCAN+rVV10": {"on_each_member's_sign": {"agree": 3, "disagree": 0}, "on_each_pair's_order": {"agree": 3, "disagree": 0}, "mean_difference": 0.0567, "mean_absolute_difference_as_percent_of_the_mean_size": 8.8, "mean_absolute_difference_in_changes_between_members_as_percent_of_their_mean_size": 7.4}}}, {"quantity": "the largest rise on the whole way from the reactants to the products, any desorption included, in eV", "methods_and_checks": ["Plane-wave PAW DFT on slabs in the DFT code, with no zero-point terms. A learned potential proposed the structures, r²SCAN+rVV10 converged them, and any other method is a single point on those. This sort of step missed our check against measurements. Against 3 measured activation energies of hydrides' and HCl's sticking on Si(001) and Ge(001), with zero-point terms added and the lowest of our mechanisms for each, r²SCAN+rVV10 was off by 0.33 eV on average (98% of their mean size), and too low in each. On the same structures the error was 0.26 eV (77%) in HSE06-D3(BJ), 0.21 eV (62%) in rev-vdW-DF2, 0.19 eV (57%) in RPBE. An apparent activation energy of sticking is only a rough measure of the saddle's energy from the gas. RPBE has no dispersion term, so can put a state that dispersion binds, as it does a large adsorbed molecule, far too high. The methods' agreement is therefore also counted without it."], "members": [{"member": "at the two atoms of one dimer (bare Ge and bare Ge)", "note": "Its own record lists a doubt.", "r²SCAN+rVV10": 1.04, "HSE06-D3(BJ)": 1.21, "rev-vdW-DF2": 1.07, "RPBE": 1.1}, {"member": "at the two atoms of one dimer (bare Si and bare Ge)", "r²SCAN+rVV10": 0.53, "HSE06-D3(BJ)": 0.67, "rev-vdW-DF2": 0.55, "RPBE": 0.61}, {"member": "at the two atoms of one dimer (bare Si and bare Si)", "r²SCAN+rVV10": 0.36, "HSE06-D3(BJ)": 0.46, "rev-vdW-DF2": 0.35, "RPBE": 0.39}], "agreement": {"margin": 0.03, "all methods but RPBE": {"on_each_member's_sign": {"agree": 3, "disagree": 0}, "on_each_pair's_order": {"agree": 3, "disagree": 0}}, "all methods": {"on_each_member's_sign": {"agree": 3, "disagree": 0}, "on_each_pair's_order": {"agree": 3, "disagree": 0}}, "HSE06-D3(BJ) against r²SCAN+rVV10": {"on_each_member's_sign": {"agree": 3, "disagree": 0}, "on_each_pair's_order": {"agree": 3, "disagree": 0}, "mean_difference": 0.137, "mean_absolute_difference_as_percent_of_the_mean_size": 21.2, "mean_absolute_difference_in_changes_between_members_as_percent_of_their_mean_size": 10.3}, "rev-vdW-DF2 against r²SCAN+rVV10": {"on_each_member's_sign": {"agree": 3, "disagree": 0}, "on_each_pair's_order": {"agree": 3, "disagree": 0}, "mean_difference": 0.0133, "mean_absolute_difference_as_percent_of_the_mean_size": 3.1, "mean_absolute_difference_in_changes_between_members_as_percent_of_their_mean_size": 5.9}, "RPBE against r²SCAN+rVV10": {"on_each_member's_sign": {"agree": 3, "disagree": 0}, "on_each_pair's_order": {"agree": 3, "disagree": 0}, "mean_difference": 0.0567, "mean_absolute_difference_as_percent_of_the_mean_size": 8.8, "mean_absolute_difference_in_changes_between_members_as_percent_of_their_mean_size": 7.4}}}, {"quantity": "the saddle's energy from the gas, in eV", "methods_and_checks": ["Plane-wave PAW DFT on slabs in the DFT code, with no zero-point terms. A learned potential proposed the structures, r²SCAN+rVV10 converged them, and any other method is a single point on those. This sort of step missed our check against measurements. Against 3 measured activation energies of hydrides' and HCl's sticking on Si(001) and Ge(001), with zero-point terms added and the lowest of our mechanisms for each, r²SCAN+rVV10 was off by 0.33 eV on average (98% of their mean size), and too low in each. On the same structures the error was 0.26 eV (77%) in HSE06-D3(BJ), 0.21 eV (62%) in rev-vdW-DF2, 0.19 eV (57%) in RPBE. An apparent activation energy of sticking is only a rough measure of the saddle's energy from the gas. RPBE has no dispersion term, so can put a state that dispersion binds, as it does a large adsorbed molecule, far too high. The methods' agreement is therefore also counted without it."], "members": [{"member": "at the two atoms of one dimer (bare Ge and bare Ge)", "note": "Its own record lists a doubt.", "r²SCAN+rVV10": 0.12, "HSE06-D3(BJ)": 0.34, "rev-vdW-DF2": 0.3, "RPBE": 0.68}, {"member": "at the two atoms of one dimer (bare Si and bare Ge)", "r²SCAN+rVV10": -0.42, "HSE06-D3(BJ)": -0.22, "rev-vdW-DF2": -0.23, "RPBE": 0.17}, {"member": "at the two atoms of one dimer (bare Si and bare Si)", "r²SCAN+rVV10": -0.58, "HSE06-D3(BJ)": -0.43, "rev-vdW-DF2": -0.44, "RPBE": -0.06}], "agreement": {"margin": 0.03, "all methods but RPBE": {"on_each_member's_sign": {"agree": 3, "disagree": 0}, "on_each_pair's_order": {"agree": 3, "disagree": 0}}, "all methods": {"on_each_member's_sign": {"agree": 2, "disagree": 1}, "on_each_pair's_order": {"agree": 3, "disagree": 0}}, "HSE06-D3(BJ) against r²SCAN+rVV10": {"on_each_member's_sign": {"agree": 3, "disagree": 0}, "on_each_pair's_order": {"agree": 3, "disagree": 0}, "mean_difference": 0.19, "mean_absolute_difference_as_percent_of_the_mean_size": 50.9, "mean_absolute_difference_in_changes_between_members_as_percent_of_their_mean_size": 10.0}, "rev-vdW-DF2 against r²SCAN+rVV10": {"on_each_member's_sign": {"agree": 3, "disagree": 0}, "on_each_pair's_order": {"agree": 3, "disagree": 0}, "mean_difference": 0.17, "mean_absolute_difference_as_percent_of_the_mean_size": 45.5, "mean_absolute_difference_in_changes_between_members_as_percent_of_their_mean_size": 7.1}, "RPBE against r²SCAN+rVV10": {"on_each_member's_sign": {"agree": 2, "disagree": 1}, "on_each_pair's_order": {"agree": 3, "disagree": 0}, "mean_difference": 0.557, "mean_absolute_difference_as_percent_of_the_mean_size": 149.1, "mean_absolute_difference_in_changes_between_members_as_percent_of_their_mean_size": 10.0}}}, {"quantity": "the adsorption energy, in eV", "methods_and_checks": ["Plane-wave PAW DFT on slabs in the DFT code, with no zero-point terms. A learned potential proposed the structures, r²SCAN+rVV10 converged them, and any other method is a single point on those. This sort of step missed our check against measurements. Against 3 measured activation energies of hydrides' and HCl's sticking on Si(001) and Ge(001), with zero-point terms added and the lowest of our mechanisms for each, r²SCAN+rVV10 was off by 0.33 eV on average (98% of their mean size), and too low in each. On the same structures the error was 0.26 eV (77%) in HSE06-D3(BJ), 0.21 eV (62%) in rev-vdW-DF2, 0.19 eV (57%) in RPBE. An apparent activation energy of sticking is only a rough measure of the saddle's energy from the gas. RPBE has no dispersion term, so can put a state that dispersion binds, as it does a large adsorbed molecule, far too high. The methods' agreement is therefore also counted without it."], "members": [{"member": "at the two atoms of one dimer (bare Ge and bare Ge)", "note": "Its own record lists a doubt.", "r²SCAN+rVV10": -0.92, "HSE06-D3(BJ)": -0.87, "rev-vdW-DF2": -0.77, "RPBE": -0.42}, {"member": "at the two atoms of one dimer (bare Si and bare Ge)", "r²SCAN+rVV10": -0.95, "HSE06-D3(BJ)": -0.88, "rev-vdW-DF2": -0.78, "RPBE": -0.43}, {"member": "at the two atoms of one dimer (bare Si and bare Si)", "r²SCAN+rVV10": -0.94, "HSE06-D3(BJ)": -0.89, "rev-vdW-DF2": -0.79, "RPBE": -0.45}], "agreement": {"margin": 0.03, "all methods but RPBE": {"on_each_member's_sign": {"agree": 3, "disagree": 0}, "on_each_pair's_order": {"agree": 0, "disagree": 0, "too_close_to_tell": 3}}, "all methods": {"on_each_member's_sign": {"agree": 3, "disagree": 0}, "on_each_pair's_order": {"agree": 0, "disagree": 0, "too_close_to_tell": 3}}, "HSE06-D3(BJ) against r²SCAN+rVV10": {"on_each_member's_sign": {"agree": 3, "disagree": 0}, "on_each_pair's_order": {"agree": 0, "disagree": 0, "too_close_to_tell": 3}, "mean_difference": 0.0567, "mean_absolute_difference_as_percent_of_the_mean_size": 6.0, "mean_absolute_difference_in_changes_between_members_as_percent_of_their_mean_size": null}, "rev-vdW-DF2 against r²SCAN+rVV10": {"on_each_member's_sign": {"agree": 3, "disagree": 0}, "on_each_pair's_order": {"agree": 0, "disagree": 0, "too_close_to_tell": 3}, "mean_difference": 0.157, "mean_absolute_difference_as_percent_of_the_mean_size": 16.7, "mean_absolute_difference_in_changes_between_members_as_percent_of_their_mean_size": null}, "RPBE against r²SCAN+rVV10": {"on_each_member's_sign": {"agree": 3, "disagree": 0}, "on_each_pair's_order": {"agree": 0, "disagree": 0, "too_close_to_tell": 3}, "mean_difference": 0.503, "mean_absolute_difference_as_percent_of_the_mean_size": 53.7, "mean_absolute_difference_in_changes_between_members_as_percent_of_their_mean_size": null}}}, {"quantity": "the reaction energy, in eV", "methods_and_checks": ["Plane-wave PAW DFT on slabs in the DFT code, with no zero-point terms. A learned potential proposed the structures, r²SCAN+rVV10 converged them, and any other method is a single point on those. This sort of step missed our check against measurements. Against 3 measured activation energies of hydrides' and HCl's sticking on Si(001) and Ge(001), with zero-point terms added and the lowest of our mechanisms for each, r²SCAN+rVV10 was off by 0.33 eV on average (98% of their mean size), and too low in each. On the same structures the error was 0.26 eV (77%) in HSE06-D3(BJ), 0.21 eV (62%) in rev-vdW-DF2, 0.19 eV (57%) in RPBE. An apparent activation energy of sticking is only a rough measure of the saddle's energy from the gas. RPBE has no dispersion term, so can put a state that dispersion binds, as it does a large adsorbed molecule, far too high. The methods' agreement is therefore also counted without it."], "members": [{"member": "at the two atoms of one dimer (bare Ge and bare Ge)", "note": "Its own record lists a doubt.", "r²SCAN+rVV10": -1.32, "HSE06-D3(BJ)": -1.16, "rev-vdW-DF2": -0.98, "RPBE": -0.68}, {"member": "at the two atoms of one dimer (bare Si and bare Ge)", "r²SCAN+rVV10": -2.29, "HSE06-D3(BJ)": -2.11, "rev-vdW-DF2": -1.93, "RPBE": -1.58}, {"member": "at the two atoms of one dimer (bare Si and bare Si)", "r²SCAN+rVV10": -2.71, "HSE06-D3(BJ)": -2.52, "rev-vdW-DF2": -2.41, "RPBE": -2.07}], "agreement": {"margin": 0.03, "all methods but RPBE": {"on_each_member's_sign": {"agree": 3, "disagree": 0}, "on_each_pair's_order": {"agree": 3, "disagree": 0}}, "all methods": {"on_each_member's_sign": {"agree": 3, "disagree": 0}, "on_each_pair's_order": {"agree": 3, "disagree": 0}}, "HSE06-D3(BJ) against r²SCAN+rVV10": {"on_each_member's_sign": {"agree": 3, "disagree": 0}, "on_each_pair's_order": {"agree": 3, "disagree": 0}, "mean_difference": 0.177, "mean_absolute_difference_as_percent_of_the_mean_size": 8.4, "mean_absolute_difference_in_changes_between_members_as_percent_of_their_mean_size": 2.2}, "rev-vdW-DF2 against r²SCAN+rVV10": {"on_each_member's_sign": {"agree": 3, "disagree": 0}, "on_each_pair's_order": {"agree": 3, "disagree": 0}, "mean_difference": 0.333, "mean_absolute_difference_as_percent_of_the_mean_size": 15.8, "mean_absolute_difference_in_changes_between_members_as_percent_of_their_mean_size": 4.3}, "RPBE against r²SCAN+rVV10": {"on_each_member's_sign": {"agree": 3, "disagree": 0}, "on_each_pair's_order": {"agree": 3, "disagree": 0}, "mean_difference": 0.663, "mean_absolute_difference_as_percent_of_the_mean_size": 31.5, "mean_absolute_difference_in_changes_between_members_as_percent_of_their_mean_size": 5.0}}}]}